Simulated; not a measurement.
{"formula": "Sc3Ru2In3", "space_group": "P-62m", "property": "relaxed structure and formation energy", "method": {"name": "r²SCAN", "program": "dft", "known_error": "On alloys and other crystals with few anions or none in our tests, it missed measured formation enthalpies by 0.05 eV per atom and volumes by 1.5% on average. Its competing phases and elements may have used any of our builds. Put on one zero, their energies agreed within 0.13 meV per atom in nine of ten, but about one magnetic run in fifty ended in another state."}, "notes": ["A learned potential took the relaxation's first steps, and DFT finished it. No distortion of lower symmetry was looked for, except any that an order of spins or orbitals brings, so the crystal may be unstable against one.", "The hull is built from a list of measured and predicted phases of these elements, in the same method. Most of those were relaxed by a learned potential and then loosely by DFT, which in a few left the potential's cell as it was.", "In our tests the cohesive energies of 22 transition metals missed by 0.4 eV per atom on average, and a compound carries its elements' errors in proportion.", "The states at the Fermi level are averaged over about 0.1 eV.", "The formation energy is relative to hcp Sc (ferromagnetic in r²SCAN, unlike the real metal; the moments lower that metal by about 40 meV per Sc atom), hcp Ru and tetragonal In.", "Our list of phases has no other structure of this formula, so none was compared."], "values": {"formation_energy_eV_per_atom": -0.478, "energy_above_hull_meV_per_atom": 74, "cohesive_energy_eV_per_atom": 4.46, "band_gap_eV": 0.0, "states_at_fermi_level_per_eV_per_atom": 0.72, "unenhanced_sommerfeld_coefficient_mJ_per_K2_per_mol_of_atoms": 1.69, "density_g_per_cm3": 7.18, "volume_Å3_per_atom": 19.7, "magnetic_order": "none", "dimensions_of_bonding": 3, "is_polar": false, "nearest_neighbours_Å": {"Sc–Ru": 2.77, "Ru–In": 2.89}, "neighbours": {"Sc": "4 Ru at 2.77 Å, 6 In (2 at 3.02 and 4 at 3.17 Å) and 2 Sc at 3.30 Å", "Ru": "6 Sc at 2.77 Å, 3 In at 2.89 Å and 2 Ru at 3.30 Å", "In": "2 Ru at 2.89 Å, 6 Sc (2 at 3.02 and 4 at 3.17 Å) and 4 In (2 at 3.08 and 2 at 3.30 Å)"}, "lowest_mixture_of_other_formulas": [{"formula": "Sc2RuIn", "space_group": "P4/mmm", "share_of_atoms": 0.75, "formation_energy_eV_per_atom": -0.655}, {"formula": "RuIn3", "space_group": "P4_2/mnm", "share_of_atoms": 0.25, "formation_energy_eV_per_atom": -0.243, "structure_is_from": "the Materials Project"}], "energy_above_that_mixture_meV_per_atom": 74}, "structure": {"cell": {"a": 7.422, "c": 3.303}, "sites": [["Sc", "3f", 0.4197, 0, 0], ["Ru", "2d", "1/3", "2/3", 0.5], ["In", "3g", 0.7604, 0, 0.5]], "relaxed_in": "r²SCAN", "before_relaxation": {"source": "a calculated one from the Alexandria database", "space_group": "P-62m", "cell": {"a": 7.478, "c": 3.304}, "sites": [["Sc", "3f", 0.4188, 0, 0], ["Ru", "2d", "1/3", "2/3", 0.5], ["In", "3g", 0.7595, 0, 0.5]]}}, "notes_on_the_results": {"notes": ["No lower state came from starting with parallel or opposed spins."]}, "run_times": {"relaxation_and_ground_state": ["The learned potential PET-MAD, first guess at the structure, which DFT may not use (8 atoms): 16 s on 4 vCPUs (Intel Xeon).", "r²SCAN single point, 11 runs: from 8 s (8 atoms, 275 k-points, light settings) to 30 s (16 atoms, 150 k-points, spin-polarised, light settings) on 4 vCPUs (AMD EPYC), summing to 2.9 min.", "r²SCAN single point (16 atoms, 198 k-points, spin-polarised, light settings): 25 s on 16 vCPUs (AMD EPYC).", "r²SCAN relaxation (8 atoms, 275 k-points, 5 steps): 22 s on 4 vCPUs (AMD EPYC).", "r²SCAN relaxation (8 atoms, 735 k-points, 4 steps): 13 s on 16 vCPUs (AMD EPYC).", "r²SCAN single point with band energies (8 atoms, 324 k-points, bands at 144 k-points): 33 s on 4 vCPUs (AMD EPYC).", "Together these used 27 vCPU-minutes."]}}